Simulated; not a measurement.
{"formula": "Sc8Cu2Al", "space_group": "C2/m", "property": "altermagnetism and spin splitting", "method": {"name": "r²SCAN", "program": "dft", "known_error": "Its classing of a given order agreed with a second analysis for all 137 antiferromagnets in our tests, so it is as sure as the calculated order and structure."}, "caution": "The crystal's structure or ground state is in some doubt; see the notes after the results.", "structure": {"cell": {"a": 17.675, "b": 3.312, "c": 8.147, "beta": 103.33}, "sites": [["Sc", "4i", 0.1203, 0, 0.474], ["Sc", "4i", 0.193, 0, 0.8557], ["Sc", "4i", 0.3679, 0, 0.8522], ["Sc", "4i", 0.4667, 0, 0.2729], ["Cu", "4i", 0.256, 0, 0.3745], ["Al", "2a", 0, 0, 0]], "relaxed_in": "r²SCAN", "starting_structure": "a calculated one from the Alexandria database"}, "values": {"is_altermagnet": false, "largest_spin_moment_within_a_sphere_μB": 0.21}, "ground_state": {"method": "r²SCAN", "program": "dft", "energy_above_hull_meV_per_atom": 95, "magnetic_order": "antiferromagnetic", "kind_of_order_is_decided_in_this_method": false}, "notes_on_the_results": {"notes": ["In the calculated order, spins are parallel out to 4.37 Å, and opposed in all of the Sc1–Sc1 pairs at 4.80 Å and in all of the Sc4–Sc4 pairs at 4.86 Å. An element's sites are numbered as they come in the structure. The real crystal's pattern can be another.", "It isn't an altermagnet, since a translation takes one spin's atoms to the other's, which makes the two spins' bands the same at every k-point. None of the orders that were searched is one.", "The remaining notes are on the crystal's structure and ground state.", "The magnetic order is undecided, since the lowest states are too close to rank with confidence. DFT often gives a metal weak moments that the real one lacks, so this one's may not be real."]}}